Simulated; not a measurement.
{"formula": "Mn4Si7", "space_group": "P-4c2", "property": "a calculation that gave no result", "of": {"calculation": "piezoelectricity"}, "method": {"name": "piezoelectricity, for the crystal as relaxed in r²SCAN", "program": "dft"}, "notes": ["Perturbation theory here doesn't take r²SCAN with spin. So this calculation moves atoms for the vibrations and the Born charges, and takes the electronic permittivity from HSE06, or failing that from PBEsol. It also repeats the whole in PBEsol, for comparison.", "The remaining notes are on the crystal's structure and ground state.", "A real form can lie above another if it is made at high pressure or temperature. DFT can also misrank two forms, as r²SCAN puts rutile above anatase, and hcp Co above bcc.", "In an intermetallic compound, boride, carbide or silicide of a transition metal, the gap in r²SCAN can be too wide as well as too narrow.", "r²SCAN can choose the wrong magnetic order, or give one to a crystal that really has none."], "caution": "Some of these results are doubtful; see the notes after them.", "structure": {"cell": {"a": 5.463, "c": 17.193}, "sites": [["Mn", "2a", 0, 0, 0.25], ["Mn", "2c", 0, 0, 0], ["Mn", "4h", 0.5, 0.5, 0.1303], ["Mn", "4i", 0, 0.5, 0.0651], ["Mn", "4i", 0, 0.5, 0.3086], ["Si", "4e", 0.3339, 0.3339, 0.25], ["Si", "8j", 0.1593, 0.3219, 0.6827], ["Si", "8j", 0.1561, 0.1977, 0.3868], ["Si", "8j", 0.2282, 0.3462, 0.9604]], "relaxed_in": "r²SCAN", "starting_structure": "a measured one from the Crystallography Open Database"}, "ground_state": {"method": "r²SCAN", "program": "dft", "energy_above_hull_meV_per_atom": 18, "magnetic_order": "ferrimagnetic"}, "notes_on_the_results": {"notes": ["Those differ slightly, which adds to the error of any difference between the runs, and can by itself fail a check.", "The electrons settled in another magnetic state.", "The remaining notes are on the crystal's structure and ground state.", "The crystal lies 18 meV per atom above another structure of this formula, one from our own calculations in space group C2/m."]}, "run_times": {"this_calculation": ["r²SCAN finite-difference Γ-point phonons with their ground state (44 atoms, 50 k-points, spin-polarised): 44 min on 16 vCPUs (AMD EPYC).", "r²SCAN single point with Berry-phase polarisation, 38 runs (44 atoms, spin-polarised): from 71 s (72 k-points) to 5.4 min (147 k-points) on 16 vCPUs (AMD EPYC), summing to 2.5 h.", "HSE06 single point (44 atoms, 16 k-points, spin-polarised): 2.6 min on 16 vCPUs (AMD EPYC).", "HSE06 DFPT permittivity and Born charges with their ground state (44 atoms, 16 k-points, spin-polarised): 1.9 h on 32 vCPUs (AMD EPYC).", "PBEsol+U single point, 2 runs (44 atoms, 18 k-points, spin-polarised): 65 to 76 s each on 4 vCPUs (AMD EPYC).", "PBEsol+U search for the lowest filling of the orbitals (44 atoms, 9 k-points, spin-polarised, light settings): 52 s on 4 vCPUs (AMD EPYC).", "PBEsol+U single point (44 atoms, 100 k-points, spin-polarised): 35 s on 16 vCPUs (AMD EPYC).", "PBEsol+U single point with band energies, 3 runs (44 atoms, 100 k-points, spin-polarised): from 60 s (bands at 26 k-points) to 83 s (bands at 43 k-points) on 16 vCPUs (AMD EPYC), summing to 3.4 min.", "PBEsol+U DFPT permittivity and Born charges with their ground state (44 atoms, 100 k-points, further k-points of its own for the field's response, spin-polarised): 4.8 min on 16 vCPUs (AMD EPYC).", "r²SCAN finite-difference Γ-point phonons with their ground state (44 atoms, 243 k-points, spin-polarised): 12 h on 16 vCPUs (AMD EPYC).", "Together these used 302 vCPU-hours."]}}